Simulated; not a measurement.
{"formula": "LiIn(IO3)4", "space_group": "P-1", "property": "dielectric response", "method": {"name": "r²SCAN perturbation theory for the field, and r²SCAN+rVV10 finite displacements for the vibrations, at 0 K", "program": "dft", "known_error": "In our tests against measurements, in r²SCAN, electronic permittivities of main-group and closed-shell compounds were typically 4% too high (65 crystals), and static ones under 20 were 4% off (85, mostly measured at room temperature)."}, "notes": ["The indices and the reflectance, at normal incidence, hold well below the gap and above the vibrations, and the polarisability is by Clausius and Mossotti's relation. A single permittivity is a mean over directions, and the single index and the reflectance follow from the mean electronic permittivity. The principal indices are listed lowest first, and the birefringence is their spread.", "Tensors have x along a and y in the plane of a and b, and a Born tensor is that of the atom at its site's listed position, with a row for each direction of the field. An element's sites are numbered in the structure's order.", "The listed frequencies are harmonic, at Γ and transverse, with each degenerate set given once. Stability away from Γ wasn't calculated.", "The values leave out spin–orbit coupling.", "The remaining notes are on the crystal's structure and ground state.", "The gap in r²SCAN+rVV10 is typically 20 to 30% too narrow, by our tests."], "values": {"static_permittivity": 11.1, "electronic_permittivity": 3.93, "ionic_permittivity": 7.21, "refractive_index": 1.98, "principal_refractive_indices": [1.888, 1.968, 2.089], "birefringence": 0.201, "reflectance_below_the_gap": 0.109, "electronic_polarisability_Å3_per_formula_unit": 31.3, "static_permittivity_tensor": [[11.5, 2.3, -0.4], [2.3, 11.6, -0.8], [-0.4, -0.8, 10.3]], "electronic_permittivity_tensor": [[3.68, 0.01, -0.15], [0.01, 4.36, -0.01], [-0.15, -0.01, 3.76]], "born_charges_e": [{"site": "Li", "mean": 1.29, "tensor": [[1.21, 0.28, 0.15], [-0.16, 1.16, -0.24], [-0.14, 0.09, 1.49]]}, {"site": "In", "mean": 3.88, "tensor": [[3.7, -0.91, 0.2], [0.4, 3.43, 0.36], [-0.53, -0.24, 4.5]]}, {"site": "I1", "mean": 4.18, "tensor": [[3.12, -0.46, -1.05], [-0.51, 5.17, -0.62], [-0.27, -0.27, 4.24]]}, {"site": "I2", "mean": 4.19, "tensor": [[4.61, 0.78, 0.48], [0.35, 5.0, 0.63], [-0.07, 0.52, 2.98]]}, {"site": "O1", "mean": -1.78, "tensor": [[-0.95, 0.01, 0.32], [0.11, -1.52, 0.67], [-0.3, 0.41, -2.87]]}, {"site": "O2", "mean": -2.06, "tensor": [[-1.67, -0.71, -0.33], [-1.29, -2.81, 0.26], [-0.24, 0.45, -1.71]]}, {"site": "O3", "mean": -1.71, "tensor": [[-1.51, 0.57, 0.34], [1.22, -2.18, -0.21], [0.57, -0.27, -1.44]]}, {"site": "O4", "mean": -1.74, "tensor": [[-2.17, 0.29, 1.18], [0.31, -1.28, -0.46], [0.8, -0.29, -1.78]]}, {"site": "O5", "mean": -2.03, "tensor": [[-2.17, -1.08, -0.79], [-1.41, -2.45, -0.61], [-0.28, -0.05, -1.47]]}, {"site": "O6", "mean": -1.63, "tensor": [[-1.72, 0.91, -0.33], [1.1, -2.22, 0.27], [0.12, -0.41, -0.96]]}], "infrared_active_frequencies_cm-1": [82, 93, 102, 108, 131, 145, 151, 163, 176, 202, 241, 252, 288, 310, 319, 344, 354, 389, 403, 428, 476, 657, 702, 737, 756, 782, 818], "permittivity_that_each_adds": [0.34, 1.37, 0.01, 0.16, 0.04, 0.78, 0.53, 0.33, 0.4, 0.15, 0.23, 0.66, 0.19, 0.02, 0.25, 0.19, 0.06, 0.03, 0.17, 0.11, 0.11, 0.46, 0.27, 0.19, 0.11, 0.01, 0.02], "other_optical_frequencies_cm-1": [63, 72, 99, 107, 112, 130, 149, 184, 206, 221, 266, 311, 325, 339, 361, 392, 411, 459, 662, 689, 721, 757, 797, 832], "highest_polar_longitudinal_frequency_cm-1": 849}, "structure": {"cell": {"a": 4.829, "b": 6.463, "c": 8.531, "alpha": 85.91, "beta": 89.75, "gamma": 88.94}, "sites": [["Li", "1a", 0, 0, 0], ["In", "1c", 0, 0.5, 0], ["I", "2i", 0.013, 0.7988, 0.6577], ["I", "2i", 0.4913, 0.7227, 0.2625], ["O", "2i", 0.1436, 0.7661, 0.8626], ["O", "2i", 0.2097, 0.0327, 0.6043], ["O", "2i", 0.2441, 0.6144, 0.5727], ["O", "2i", 0.2536, 0.2665, 0.8962], ["O", "2i", 0.2827, 0.5123, 0.1913], ["O", "2i", 0.2788, 0.9384, 0.1878]], "relaxed_in": "r²SCAN+rVV10", "starting_structure": "a calculated one from the Materials Project"}, "ground_state": {"method": "r²SCAN+rVV10", "program": "dft", "energy_above_hull_meV_per_atom": 0, "magnetic_order": "none"}, "notes_on_the_results": {"notes": ["Light that passes straight through the layers has indices of 1.917 and 2.089, which differ by 0.172.", "For a field straight across the layers the static permittivity is 10.3. Of the 7.21 that the ions add to the mean permittivity, 1.37 comes from the vibration at 93 cm⁻¹ (kinetic energy 39% I, 30% In and 28% O), 0.78 from that at 145 cm⁻¹ (47% O, 23% In and 22% I) and 0.66 from that at 252 cm⁻¹ (81% O and 10% Li). The lowest vibration that adds 0.1 or more is at 82 cm⁻¹ (69% O and 24% I), and adds 0.34. The polar vibrations' mean frequency, weighted by what each adds and taken over inverse squares, is 145 cm⁻¹.", "The lowest optical vibration's kinetic energy is 79% I and 21% O, and the highest one's 92% O.", "The structure's symmetry forbids piezoelectricity."]}, "run_times": {"this_property": ["r²SCAN+rVV10 finite-difference Γ-point phonons with their ground state (18 atoms, 36 k-points): 2.7 min on 16 vCPUs (AMD EPYC).", "r²SCAN DFPT permittivity and Born charges with their ground state (18 atoms, 36 k-points, further k-points of its own for the field's response): 17 s on 16 vCPUs (AMD EPYC).", "Together these used 48 vCPU-minutes."]}}